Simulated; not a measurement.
{"formula": "Sr2AuAs", "space_group": "Fm-3m", "property": "spin–orbit splittings at the band edges", "method": {"name": "r²SCAN with spin–orbit coupling", "program": "dft", "known_error": "In our tests on 11 semiconductors with no atom heavier than tellurium, r²SCAN's split-off energies were typically 5% under the measured ones (in Carrier and Wei, arXiv:cond-mat/0403409), while its gaps are usually too narrow, and its spin splittings have had only one test against measurement (Sakano et al., arXiv:1205.3005)."}, "notes": ["The bands, and so the gap, were made self-consistent with spin–orbit coupling, with no atom moved.", "The crystal has an inversion, which with time reversal keeps every level twofold, so no band's spins are split.", "Coordinates of k are in the reciprocal axes of the conventional cell."], "caution": "The crystal's structure or ground state is in some doubt; see the notes after the results.", "values": {"r²SCAN_gap_without_the_coupling_eV": 0.74, "r²SCAN_gap_with_the_coupling_eV": 0.67, "valence_top_at": "L", "conduction_bottom_at": "near k = (0.43, 0, 0)", "valence_spin_splitting_meV": 0, "valence_spin_splitting_coefficient_α_eV_Å": 0, "conduction_spin_splitting_meV": 0, "conduction_spin_splitting_coefficient_α_eV_Å": 0}, "structure": {"cell": {"a": 7.561}, "sites": [["Sr", "8c", 0.25, 0.25, 0.25], ["Au", "4a", 0, 0, 0], ["As", "4b", 0.5, 0.5, 0.5]], "relaxed_in": "r²SCAN+rVV10", "starting_structure": "a calculated one from the Materials Project"}, "ground_state": {"method": "r²SCAN+rVV10", "program": "dft", "energy_above_hull_meV_per_atom": 37, "magnetic_order": "none"}, "notes_on_the_results": {"notes": ["Without the coupling, neither edge is a threefold level that lies clear of the other bands, so no split-off energy is given.", "The remaining notes are on the crystal's structure and ground state.", "At its size, the gap in r²SCAN+rVV10 is typically 20 to 40% too narrow, by our tests, and can be under half the real one."]}, "run_times": {"this_property": ["r²SCAN single point, 2 runs (4 atoms): 5 s (7×7×7 k-mesh) and 7 s (5×5×5 k-mesh) on 4 vCPUs (AMD EPYC).", "r²SCAN single point with band energies, 4 runs (4 atoms, 6×6×6 k-mesh): from 7 s (bands at 26 k-points) to 9 s (bands at 47 k-points) on 4 vCPUs (AMD EPYC), summing to 32 s.", "r²SCAN+SOC single point with band energies (4 atoms, 5×5×5 k-mesh, with a search for the band edges over many further k-points): 8 s on 16 vCPUs (AMD EPYC).", "Together these used 5.1 vCPU-minutes."]}}